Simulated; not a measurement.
{"formula": "CoPdO2", "space_group": "R-3m", "property": "surface energy and work function", "of": {"face": "(0 0 0 1)", "terminations": ["O, with Co at 0.97 Å beneath it as cut", "Pd, with O at 1.99 Å beneath it as cut"]}, "method": {"name": "r²SCAN+U (U = 2.3 eV on Co) on a slab", "program": "dft", "known_error": "In our r²SCAN tests, work functions were 0.2 eV too low on average and up to 0.7 (37 faces of 16 crystals), and five elements' mean surface energies within 21% of measurement; compounds' are untested. No slab in those tests had a U."}, "notes": ["The surface stress is rough: in our test on one face of a metal, it went from 0.8 to 1.9 N/m with the mesh and the thickness.", "The cut breaks 14.4 Pd–O (1.99 Å) bonds per nm², for the two new faces together.", "The slab's two sides differ, so its energy and stress are their means, and any pair of numbers is in the order of the terminations.", "With a U, the d or f electrons at a face may have several states, and no other was sought.", "The slab is bare and stoichiometric. A learned potential (PET-OMat) chose its cut and starting positions, from which r²SCAN+U relaxed it, with its middle held. A reconstruction may have been missed, and no other thickness was tried."], "caution": "The crystal's structure or ground state is in some doubt; see the notes after the results.", "structure": {"cell": {"a": 2.829, "c": 17.763}, "sites": [["Co", "3a", 0, 0, 0], ["Pd", "3b", 0, 0, 0.5], ["O", "6c", 0, 0, 0.3877]], "relaxed_in": "r²SCAN+U (U = 2.3 eV on Co)", "starting_structure": "a calculated one from the Materials Project", "slab": {"atoms": 12, "thickness_A": 17.8, "surface_cell": {"a": 2.83, "b": 2.83, "gamma": 120.0}}}, "values": {"mean_surface_energy_J_per_m2": 2.59, "work_function_eV": [8.4, 4.4], "mean_tensile_surface_stress_averaged_over_directions_N_per_m": 1.7, "outer_atoms_move_out_from_slab_middle_A": [{"O": -0.07}, {"Pd": 0.06}]}, "measured": ["Measured: work function 7.8 eV (single crystal, (0001) face, scanning tunnelling microscopy)."], "ground_state": {"method": "r²SCAN+U", "program": "dft", "energy_above_hull_meV_per_atom": 0, "magnetic_order": "none"}, "notes_on_the_results": {"notes": ["The remaining notes are on the crystal's structure and ground state.", "The crystal comes out as a metal with its U, which suits insulators: a U favours moments, and an order of charges or orbitals that would open a gap can be missed."]}, "run_times": {"this_property": ["The learned potential PET-OMat, first guess at the structure, which DFT may not use (4 atoms): 13 s on 4 vCPUs (AMD EPYC).", "The learned potential PET-OMat, screening and relaxations of candidate slabs, 3 runs (at most 112 atoms): from 41 s (1 face) to 2.7 min (12 faces) on 16 vCPUs (AMD EPYC), summing to 4.8 min.", "r²SCAN+U relaxation in a fixed cell, 3 runs (cell with vacuum): from 26 s (12 atoms, 169 k-points, 4 steps) to 24 min (48 atoms, 52 k-points, 7 steps) on 16 vCPUs (AMD EPYC), summing to 26 min.", "r²SCAN+U single point, 3 runs: from 57 s (8 atoms, 2,700 k-points) to 11 min (48 atoms, 100 k-points, cell with vacuum) on 16 vCPUs (AMD EPYC), summing to 13 min.", "r²SCAN+U single point, 3 runs: from 36 s (4 atoms, 4,400 k-points) to 87 s (12 atoms, 400 k-points, cell with vacuum) on 4 vCPUs (AMD EPYC), summing to 3.3 min.", "Together these used 12 vCPU-hours.", "These runs were for 3 cuts of its faces together."]}}